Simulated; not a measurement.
{"series": "Ti_Mo in monolayer MoS₂", "what_changes": "the biaxial strain", "about": "These values are gathered from the members' own records, and the series may have further members that aren't given here. A pair of members is compared in the methods that have both. The methods disagree on it if two put it in opposite orders, each by more than any stated margin, and it's otherwise too close to tell if one is within that margin. Signs are counted likewise. A percentage is null where the mean size is within the margin. Agreement between methods doesn't show that they're right.", "quantities": [{"quantity": "the neutral defect's formation energy, with every element from its own phase, in eV", "methods_and_checks": ["Plane-wave DFT, of single defects or pairs in free-standing monolayers, in cells of 72 to 252 sites at Γ, with no spin–orbit coupling. Each charge's lowest shape and spin was searched for, and charged cells are corrected to a lone defect. HSE06, r²SCAN+rVV10 and rev-vdW-DF2 are relaxed on their own lattices. The screened hybrid, whose exact exchange follows the sheet's screening, is a single point on HSE06's structure. X_Y is X on a site of Y, v a vacancy, ad an adatom and i an interstitial. The levels missed their lab check, by about 15% of the gap against 12 that were measured on substrates, and ordered those no better than chance. HSE06's type of doping was right in 24 of 26 cases. No formation energy was checked against a measurement."], "members": [{"member": "-2%", "HSE06": 0.25, "r²SCAN+rVV10": 0.05, "rev-vdW-DF2": 0.21}, {"member": "0%", "HSE06": -0.01, "r²SCAN+rVV10": -0.21, "rev-vdW-DF2": -0.04}, {"member": "+2%", "HSE06": -0.35, "r²SCAN+rVV10": -0.6, "rev-vdW-DF2": -0.41}, {"member": "+4%", "HSE06": -0.72, "r²SCAN+rVV10": -1.0, "rev-vdW-DF2": -0.79}], "agreement": {"margin": 0.1, "all methods": {"on_each_member's_sign": {"agree": 2, "disagree": 0, "too_close_to_tell": 2}, "on_each_pair's_order": {"agree": 6, "disagree": 0}}, "r²SCAN+rVV10 against HSE06": {"on_each_member's_sign": {"agree": 2, "disagree": 0, "too_close_to_tell": 2}, "on_each_pair's_order": {"agree": 6, "disagree": 0}, "mean_difference": -0.233, "mean_absolute_difference_as_percent_of_the_mean_size": 69.9, "mean_absolute_difference_in_changes_between_members_as_percent_of_their_mean_size": 8.9}, "rev-vdW-DF2 against HSE06": {"on_each_member's_sign": {"agree": 3, "disagree": 0, "too_close_to_tell": 1}, "on_each_pair's_order": {"agree": 6, "disagree": 0}, "mean_difference": -0.05, "mean_absolute_difference_as_percent_of_the_mean_size": 15.0, "mean_absolute_difference_in_changes_between_members_as_percent_of_their_mean_size": 4.3}}}, {"quantity": "the (+1/0) level, in eV above the middle of each method's own gap", "methods_and_checks": ["Plane-wave DFT, of single defects or pairs in free-standing monolayers, in cells of 72 to 252 sites at Γ, with no spin–orbit coupling. Each charge's lowest shape and spin was searched for, and charged cells are corrected to a lone defect. HSE06, r²SCAN+rVV10 and rev-vdW-DF2 are relaxed on their own lattices. The screened hybrid, whose exact exchange follows the sheet's screening, is a single point on HSE06's structure. X_Y is X on a site of Y, v a vacancy, ad an adatom and i an interstitial. The levels missed their lab check, by about 15% of the gap against 12 that were measured on substrates, and ordered those no better than chance. HSE06's type of doping was right in 24 of 26 cases. No formation energy was checked against a measurement."], "members": [{"member": "-2%", "note": "HSE06's gap is 2.50 eV.", "HSE06": -1.3, "screened hybrid": -1.25, "r²SCAN+rVV10": -1.18, "rev-vdW-DF2": -1.11}, {"member": "0%", "note": "HSE06's gap is 2.22 eV.", "HSE06": -1.13, "screened hybrid": -1.1, "r²SCAN+rVV10": -1.08, "rev-vdW-DF2": -1.09}, {"member": "+2%", "note": "HSE06's gap is 1.75 eV.", "HSE06": -1.04, "screened hybrid": -1.05}, {"member": "+4%", "note": "No such level was found in or near the gap."}], "agreement": {"margin": 0.1, "all methods": {"on_each_member's_sign": {"agree": 3, "disagree": 0}, "on_each_pair's_order": {"agree": 1, "disagree": 0, "too_close_to_tell": 2}}, "screened hybrid against HSE06": {"on_each_member's_sign": {"agree": 3, "disagree": 0}, "on_each_pair's_order": {"agree": 2, "disagree": 0, "too_close_to_tell": 1}, "mean_difference": 0.0233, "mean_absolute_difference_as_percent_of_the_mean_size": 2.6, "mean_absolute_difference_in_changes_between_members_as_percent_of_their_mean_size": 23.1}, "r²SCAN+rVV10 against HSE06": {"on_each_member's_sign": {"agree": 2, "disagree": 0}, "on_each_pair's_order": {"agree": 0, "disagree": 0, "too_close_to_tell": 1}, "mean_difference": 0.085, "mean_absolute_difference_as_percent_of_the_mean_size": 7.0, "mean_absolute_difference_in_changes_between_members_as_percent_of_their_mean_size": 41.2}, "rev-vdW-DF2 against HSE06": {"on_each_member's_sign": {"agree": 2, "disagree": 0}, "on_each_pair's_order": {"agree": 0, "disagree": 0, "too_close_to_tell": 1}, "mean_difference": 0.115, "mean_absolute_difference_as_percent_of_the_mean_size": 9.5, "mean_absolute_difference_in_changes_between_members_as_percent_of_their_mean_size": 88.2}}}, {"quantity": "the (0/-1) level, in eV above the middle of each method's own gap", "methods_and_checks": ["Plane-wave DFT, of single defects or pairs in free-standing monolayers, in cells of 72 to 252 sites at Γ, with no spin–orbit coupling. Each charge's lowest shape and spin was searched for, and charged cells are corrected to a lone defect. HSE06, r²SCAN+rVV10 and rev-vdW-DF2 are relaxed on their own lattices. The screened hybrid, whose exact exchange follows the sheet's screening, is a single point on HSE06's structure. X_Y is X on a site of Y, v a vacancy, ad an adatom and i an interstitial. The levels missed their lab check, by about 15% of the gap against 12 that were measured on substrates, and ordered those no better than chance. HSE06's type of doping was right in 24 of 26 cases. No formation energy was checked against a measurement."], "members": [{"member": "-2%", "note": "HSE06's gap is 2.50 eV.", "HSE06": -0.38, "screened hybrid": -0.34, "r²SCAN+rVV10": -0.3, "rev-vdW-DF2": -0.27}, {"member": "0%", "note": "HSE06's gap is 2.22 eV.", "HSE06": -0.2, "screened hybrid": -0.18, "r²SCAN+rVV10": -0.18, "rev-vdW-DF2": -0.2}, {"member": "+2%", "note": "HSE06's gap is 1.75 eV.", "HSE06": -0.09, "screened hybrid": -0.1, "r²SCAN+rVV10": -0.06, "rev-vdW-DF2": -0.05}, {"member": "+4%", "note": "HSE06's gap is 1.29 eV.", "HSE06": 0.0, "screened hybrid": 0.01, "r²SCAN+rVV10": 0.07, "rev-vdW-DF2": 0.08}], "agreement": {"margin": 0.1, "all methods": {"on_each_member's_sign": {"agree": 2, "disagree": 0, "too_close_to_tell": 2}, "on_each_pair's_order": {"agree": 3, "disagree": 0, "too_close_to_tell": 3}}, "screened hybrid against HSE06": {"on_each_member's_sign": {"agree": 2, "disagree": 0, "too_close_to_tell": 2}, "on_each_pair's_order": {"agree": 4, "disagree": 0, "too_close_to_tell": 2}, "mean_difference": 0.015, "mean_absolute_difference_as_percent_of_the_mean_size": 11.9, "mean_absolute_difference_in_changes_between_members_as_percent_of_their_mean_size": 12.8}, "r²SCAN+rVV10 against HSE06": {"on_each_member's_sign": {"agree": 2, "disagree": 0, "too_close_to_tell": 2}, "on_each_pair's_order": {"agree": 5, "disagree": 0, "too_close_to_tell": 1}, "mean_difference": 0.05, "mean_absolute_difference_as_percent_of_the_mean_size": 29.9, "mean_absolute_difference_in_changes_between_members_as_percent_of_their_mean_size": 17.6}, "rev-vdW-DF2 against HSE06": {"on_each_member's_sign": {"agree": 2, "disagree": 0, "too_close_to_tell": 2}, "on_each_pair's_order": {"agree": 4, "disagree": 0, "too_close_to_tell": 2}, "mean_difference": 0.0575, "mean_absolute_difference_as_percent_of_the_mean_size": 34.3, "mean_absolute_difference_in_changes_between_members_as_percent_of_their_mean_size": 29.6}}}]}